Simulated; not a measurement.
{"material": "ZrO2 with N on 3.12% of the anion sites and compensating vacancies on 1.56% of the O sites, as a (001) film at 0% biaxial strain", "series": ["Fluorite oxides with 2 N on anion sites and 1 anion vacancy, in a cell of 32 formula units, as a (001) film at 0% strain: the host changes", "ZrO2 with 2 N on anion sites and 1 anion vacancy, in a cell of 32 formula units, as a (001) film: the strain changes"], "method": "Plane-wave PAW DFT in our DFT code, with static nuclei, in a neutral periodic cell of 32 formula units, Zr32O61N2. Structures were searched with the learned potential PET-MAD, which also proposed the steps, and relaxed on r²SCAN+rVV10's forces at the k-point (¼, ¼, ¼). Values in r²SCAN, PBEsol and LDA are each relaxed again in that functional, on its own lattice, and HSE06's are single points on the r²SCAN+rVV10 structures. Energies, gaps and charges are taken on four k-points that include Γ, after a search for lower electronic states, which also tries spin in the main method, and in the others if the gap is narrow. A gap is between the last filled and the first empty level there, a defect's included. The smooth cutoff is centred at 570 eV, or 510 eV in HSE06. The film is a bulk cell with no surfaces, whose plane is held at this strain from the same composition's stress-free polar phase (positive is tensile). It can stretch and shear out of that plane. The polar phase's long axis is a, its polar and spacer layers alternate along b, and its polar axis is c. Space groups are those of the pure oxides. The starting state was tested for a plateau by relaxing its atoms further, towards 0.001 eV/Å, and then its cell if they moved, and any fall of over 0.5 meV per formula unit was kept. The reversed states and any minimum on a route weren't tested so. Coordinations are Hoppe's effective ones, with their weighted bond lengths. The dopants' and vacancies' sites aren't searched again in the reversed state, so it can differ in energy. Uniform reversal is a climbing elastic band on which the rows of anions along c are held in step, as is the ions' net shift along a and b. The atoms are otherwise free. A barrier is its top over the starting state. That top wasn't tested for a second unstable direction, so a lower way may lie beside it. The polarisation is half the charge that a reversal moves along c, by Berry phases. Those phases, and the images' and the reversed state's energies, are at (¼, ¼, ¼). The steepest slope is the field along c at which the band's own path would run downhill throughout. Nothing is relaxed in a field, so it only estimates the intrinsic coercive field. Real films switch by nuclei and moving walls, at lower fields. The free path holds no atoms, and its barrier depends on the cell's size. It was searched with PET-MAD, on which its way between the saddles rests. The other methods have only the saddle that is highest in the main one.", "known_errors": ["The checks against measurements give mean differences, for r²SCAN+rVV10 unless another method is named. Our marks were set beforehand. A value's is in brackets, and changes between compositions or stresses have to be within 50% of their size, with 80% going the right way.", "The polarisation by the tetragonal route, against spontaneous ones inferred from Y-doped HfO2 films: 12% off on 3 values (mark 20%). This met our marks.", "That polarisation, against √3 times the remanent one of (111) HfO2 films with Ce, Y or Zr: 2.1 times as large on 5 values (mark 20%); the changes are 46% off; 2 of 2 go the right way. This missed our marks. A remanent value counts only the part of a film that is polar and switches.", "The steepest slope of a uniform reversal's energy against its polarisation, on the route where it's least, against the coercive fields along c of (111) HfO2 films with Ce, Y or Zr: 7.7 times as large on 5 values (mark 50%). This missed our marks. Films switch by nuclei and moving walls.", "Barriers have no measured values. Other dopants weren't checked, nor the effects of vacancies or strain.", "VASP's r²SCAN+rVV10 differs by 4% on 22 barriers (of 74 meV per formula unit on average).", "In undoped crystals, on 24 barriers (of 106 meV per formula unit on average), the differences from the RPA are 5% for r²SCAN+rVV10, 7% for r²SCAN, 5% for PBEsol, 9% for LDA and 12% for HSE06.", "The free path is searched twice, the second time harder, and the lower sound one is kept. ", "Our DFT code warns that the Berry phases' mesh is coarse, but 2×2×4 k-points changed 15 polarisations by 0.3% at most.", "Another quasi-random arrangement of the dopants changed 48 uniform barriers by 11% on average, and 37 meV per formula unit at most."], "starting_state": {"r²SCAN+rVV10": {"a_b_c_A": [5.266, 5.064, 5.102], "angles_deg": [89.9, 90.3, 90.0], "volume_per_cation_site_A3": 34.02, "by_element": {"Zr": {"coordination": 6.7, "bond_A": 2.146, "bader_charge_e": 2.67}, "O": {"coordination": 3.4, "bond_A": 2.146, "bader_charge_e": -1.35}, "N": {"coordination": 3.8, "bond_A": 2.138, "bader_charge_e": -1.69}}, "mean_anion_shifts_from_fluorite_A": {"tetragonal_along_a": 0.342, "polar_along_c": 0.273, "antipolar_along_c": 0.265}, "mean_stress_in_the_plane_GPa": 0.0}, "gap_eV": {"r²SCAN+rVV10": 3.68, "HSE06": 4.64}}, "uniform_reversal": {"by the tetragonal structure": {"motion": "The threefold oxygens go back through their fluorite sites, and the same layers end polar.", "barrier_meV_per_formula_unit": {"r²SCAN+rVV10": 34.3, "r²SCAN": 34.3, "PBEsol": 34.5, "LDA": 31.0, "HSE06": 33.9}, "polarisation_uC_per_cm2": {"r²SCAN+rVV10": 49.1, "r²SCAN": 47.4, "PBEsol": 49.9, "LDA": 51.4}, "steepest_slope_as_a_field_there_and_back_MV_per_cm": {"r²SCAN+rVV10": [9.2, 6.5], "r²SCAN": [9.0, 6.6], "PBEsol": [9.2, 6.7], "LDA": [9.1, 6.3]}, "reversed_state's_energy_meV_per_formula_unit": {"r²SCAN+rVV10": 12.3, "r²SCAN": 11.4, "PBEsol": 11.2, "LDA": 12.2}, "r²SCAN+rVV10": {"tetragonal_minimum": "yes", "anions'_mean_travel_against_the_cations_A": 0.534, "effective_charge_of_an_anion_over_that_travel_e": -1.98, "images": {"charge_switched_uC_per_cm2": [0.0, 6.5, 13.0, 20.2, 27.6, 37.4, 48.3, 61.6, 73.2, 79.3, 85.5, 91.8, 98.1], "energy_meV_per_formula_unit": [0.0, 5.7, 17.9, 29.3, 33.1, 28.0, 22.7, 29.0, 34.1, 31.9, 25.2, 16.6, 12.3], "largest_force_left_eV_per_A": 0.04}}, "top": {"r²SCAN+rVV10": {"a_b_c_A": [5.266, 5.064, 5.106], "angles_deg": [90.1, 89.6, 90.0], "volume_per_cation_site_A3": 34.04, "by_element": {"Zr": {"coordination": 6.3, "bond_A": 2.139, "bader_charge_e": 2.68}, "O": {"coordination": 3.2, "bond_A": 2.139, "bader_charge_e": -1.35}, "N": {"coordination": 3.9, "bond_A": 2.14, "bader_charge_e": -1.71}}, "mean_anion_shifts_from_fluorite_A": {"tetragonal_along_a": 0.296, "polar_along_c": -0.119, "antipolar_along_c": -0.1}, "mean_stress_in_the_plane_GPa": 0.0}, "gap_eV": {"r²SCAN+rVV10": 3.77, "HSE06": 4.74}}}, "with the layers changing roles": {"motion": "The spacer layers turn polar as the polar ones turn into spacers. Halfway is the Pbcn structure, or the tetragonal one where the antipolar shift vanishes.", "barrier_meV_per_formula_unit": {"r²SCAN+rVV10": 49.1, "r²SCAN": 47.2, "PBEsol": 49.6, "LDA": 49.8, "HSE06": 48.1}, "polarisation_uC_per_cm2": {"r²SCAN+rVV10": 50.7, "r²SCAN": 48.6, "PBEsol": 51.2, "LDA": 53.1}, "steepest_slope_as_a_field_there_and_back_MV_per_cm": {"r²SCAN+rVV10": [8.8, 5.2], "r²SCAN": [8.6, 4.6], "PBEsol": [9.3, 5.0], "LDA": [8.6, 5.0]}, "reversed_state's_energy_meV_per_formula_unit": {"r²SCAN+rVV10": 32.6, "r²SCAN": 32.2, "PBEsol": 34.2, "LDA": 35.9}, "antipolar_shift_near_halfway_A": {"r²SCAN+rVV10": 0.01, "r²SCAN": 0.0, "PBEsol": 0.0, "LDA": 0.0}, "r²SCAN+rVV10": {"anions'_mean_travel_against_the_cations_A": 0.546, "effective_charge_of_an_anion_over_that_travel_e": -2.0, "images": {"charge_switched_uC_per_cm2": [0.0, 4.4, 8.9, 13.6, 18.4, 23.7, 29.3, 35.5, 42.0, 51.8, 59.4, 65.5, 71.6, 77.1, 82.2, 87.2, 92.1, 96.8, 101.5], "energy_meV_per_formula_unit": [0.0, 2.7, 9.5, 18.3, 26.5, 32.1, 33.6, 31.4, 27.2, 25.7, 31.5, 39.6, 46.0, 49.0, 48.4, 44.7, 39.3, 34.6, 32.6], "largest_force_left_eV_per_A": 0.08}}, "top": {"r²SCAN+rVV10": {"a_b_c_A": [5.266, 5.064, 5.109], "angles_deg": [90.5, 89.2, 90.0], "volume_per_cation_site_A3": 34.06, "by_element": {"Zr": {"coordination": 6.3, "bond_A": 2.134, "bader_charge_e": 2.68}, "O": {"coordination": 3.2, "bond_A": 2.138, "bader_charge_e": -1.35}, "N": {"coordination": 3.2, "bond_A": 2.093, "bader_charge_e": -1.69}}, "mean_anion_shifts_from_fluorite_A": {"tetragonal_along_a": 0.306, "polar_along_c": -0.137, "antipolar_along_c": 0.12}, "mean_stress_in_the_plane_GPa": -0.8}, "gap_eV": {"r²SCAN+rVV10": 3.48, "HSE06": 4.39}}}, "across the cation planes": {"motion": "The threefold oxygens go on through a plane of cations, by the Pbcm structure. That moves charge the opposite way to the other two routes.", "barrier_meV_per_formula_unit": {"r²SCAN+rVV10": 149.6, "r²SCAN": 160.1, "PBEsol": 151.4, "LDA": 151.4, "HSE06": 179.5}, "polarisation_uC_per_cm2": {"r²SCAN+rVV10": 66.5, "r²SCAN": 67.5, "PBEsol": 66.2, "LDA": 66.6}, "steepest_slope_as_a_field_there_and_back_MV_per_cm": {"r²SCAN+rVV10": [15.6, 14.6], "r²SCAN": [16.2, 15.3], "PBEsol": [16.2, 15.5], "LDA": [17.0, 16.4]}, "reversed_state's_energy_meV_per_formula_unit": {"r²SCAN+rVV10": 18.6, "r²SCAN": 18.3, "PBEsol": 16.8, "LDA": 17.4}, "r²SCAN+rVV10": {"anions'_mean_travel_against_the_cations_A": 0.712, "effective_charge_of_an_anion_over_that_travel_e": -2.01, "images": {"charge_switched_uC_per_cm2": [0.0, 8.2, 18.8, 32.7, 49.7, 68.5, 85.5, 100.9, 114.2, 124.7, 132.9], "energy_meV_per_formula_unit": [0.0, 8.7, 36.8, 82.4, 129.5, 149.5, 132.8, 92.4, 51.8, 26.4, 18.6], "largest_force_left_eV_per_A": 0.05}}, "top": {"r²SCAN+rVV10": {"a_b_c_A": [5.266, 5.064, 5.01], "angles_deg": [90.6, 90.0, 90.0], "volume_per_cation_site_A3": 33.4, "by_element": {"Zr": {"coordination": 6.1, "bond_A": 2.129, "bader_charge_e": 2.66}, "O": {"coordination": 3.0, "bond_A": 2.117, "bader_charge_e": -1.34}, "N": {"coordination": 3.9, "bond_A": 2.117, "bader_charge_e": -1.66}}, "mean_anion_shifts_from_fluorite_A": {"tetragonal_along_a": 0.362, "polar_along_c": 0.628, "antipolar_along_c": 0.628}, "mean_stress_in_the_plane_GPa": 0.9}, "gap_eV": {"r²SCAN+rVV10": 3.05, "HSE06": 4.04}}}}, "easiest_uniform_route": {"r²SCAN+rVV10": "by the tetragonal structure", "r²SCAN": "by the tetragonal structure", "PBEsol": "by the tetragonal structure", "LDA": "by the tetragonal structure", "HSE06": "by the tetragonal structure"}, "lowest_free_path_found": {"search": "PET-MAD relaxed 14 paths, towards 3 reversed states. The one that was kept, by its r²SCAN+rVV10 top, began as the route by the tetragonal structure, taken as a moving front. It has 2 high summits in PET-MAD, of which r²SCAN+rVV10 refined 1.", "barrier_meV_per_formula_unit": {"r²SCAN+rVV10": 32.3, "r²SCAN": 33.0, "PBEsol": 32.9, "LDA": 28.2, "HSE06": 33.9}, "note": "Its rows of oxygen are in step at its top, as at a saddle of uniform reversal, though a single atom can lead the motion there.", "r²SCAN+rVV10": {"barrier_eV_per_cell": 1.03, "rows_of_oxygen_at_the_top": {"under a fifth of the way": 0, "on their way": 8, "over four fifths of the way": 0}}, "top": {"r²SCAN+rVV10": {"a_b_c_A": [5.266, 5.064, 5.102], "angles_deg": [90.3, 90.5, 90.0], "volume_per_cation_site_A3": 34.02, "by_element": {"Zr": {"coordination": 6.3, "bond_A": 2.141, "bader_charge_e": 2.68}, "O": {"coordination": 3.2, "bond_A": 2.141, "bader_charge_e": -1.35}, "N": {"coordination": 3.8, "bond_A": 2.145, "bader_charge_e": -1.71}}, "mean_anion_shifts_from_fluorite_A": {"tetragonal_along_a": 0.291, "polar_along_c": 0.113, "antipolar_along_c": 0.086}, "mean_stress_in_the_plane_GPa": 0.4}, "gap_eV": {"r²SCAN+rVV10": 3.85, "HSE06": 4.82}}}, "changes": {"from": "ZrO2 with N on 3.12% of the anion sites and compensating vacancies on 1.56% of the O sites, stress-free", "the barrier to uniform reversal by the tetragonal structure, in meV per formula unit": {"r²SCAN+rVV10": 2.1, "r²SCAN": 2.0, "PBEsol": 2.5, "HSE06": 1.8, "methods_agree_on_the_sign": "too close to tell"}, "the barrier to uniform reversal with the layers changing roles, in meV per formula unit": {"r²SCAN+rVV10": 0.0, "r²SCAN": -0.3, "PBEsol": -0.1, "LDA": 0.3, "HSE06": -0.5, "methods_agree_on_the_sign": "too close to tell"}, "the barrier to uniform reversal across the cation planes, in meV per formula unit": {"r²SCAN+rVV10": 3.4, "r²SCAN": 4.0, "PBEsol": 3.8, "LDA": 3.4, "HSE06": 4.3, "methods_agree_on_the_sign": "yes"}, "the barrier on the lowest free path found, in meV per formula unit": {"r²SCAN+rVV10": 2.5, "r²SCAN": 2.2, "PBEsol": 3.0, "LDA": 4.5, "HSE06": 3.0, "methods_agree_on_the_sign": "yes"}, "the polarisation that reverses by the tetragonal structure, in μC/cm²": {"r²SCAN+rVV10": 0.1, "r²SCAN": 0.1, "PBEsol": 0.0, "LDA": 0.1, "methods_agree_on_the_sign": "too close to tell"}, "the polarisation that reverses across the cation planes, in μC/cm²": {"r²SCAN+rVV10": -0.1, "r²SCAN": -0.1, "PBEsol": -0.1, "LDA": 0.0, "methods_agree_on_the_sign": "too close to tell"}}, "r²SCAN+rVV10_structure_at_the_top_by_the_tetragonal_structure": {"cell_A": [[10.532, 0.0, 0.0], [0.0, 10.129, 0.0], [0.073, -0.018, 10.211]], "fractional_positions": {"Zr": "0.9924 0.0035 0.0302; 0.0019 0.0162 0.5411; 0.0083 0.2476 0.2741; 0.0125 0.2434 0.7741; 0.9945 0.4935 0.0167; 0.9869 0.5137 0.5267; 0.0188 0.7275 0.2650; 0.0078 0.7463 0.7809; 0.2557 0.0048 0.2793; 0.2527 0.0062 0.7718; 0.2423 0.2456 0.0268; 0.2374 0.2468 0.5265; 0.2654 0.5051 0.2799; 0.2540 0.5036 0.7736; 0.2475 0.7523 0.0229; 0.2394 0.7490 0.5260; 0.4902 0.0058 0.0249; 0.4924 0.0037 0.5254; 0.5066 0.2530 0.2731; 0.5047 0.2450 0.7734; 0.4911 0.5012 0.0217; 0.4915 0.5067 0.5304; 0.5128 0.7471 0.2768; 0.5067 0.7457 0.7797; 0.7418 0.0100 0.2658; 0.7532 0.0043 0.7724; 0.7451 0.2547 0.0212; 0.7428 0.2471 0.5216; 0.7657 0.5137 0.2803; 0.7551 0.5042 0.7764; 0.7501 0.7503 0.0271; 0.7414 0.7429 0.5289", "O": "0.1460 0.1134 0.1488; 0.1020 0.1171 0.3957; 0.1028 0.1172 0.9045; 0.0852 0.3541 0.1232; 0.1697 0.3543 0.3676; 0.0847 0.3685 0.6292; 0.1581 0.3639 0.8812; 0.1524 0.6159 0.1481; 0.1171 0.6081 0.3963; 0.1428 0.6198 0.6471; 0.1043 0.6158 0.8971; 0.0916 0.8582 0.1241; 0.1407 0.8652 0.3822; 0.0855 0.8589 0.6318; 0.1621 0.8603 0.8768; 0.3942 0.1357 0.1469; 0.3521 0.1359 0.3968; 0.3944 0.1342 0.6461; 0.3526 0.1321 0.8965; 0.3367 0.3902 0.1264; 0.4194 0.3980 0.3752; 0.3351 0.3928 0.6243; 0.4085 0.3879 0.8752; 0.4038 0.6352 0.1479; 0.3599 0.6405 0.3993; 0.3921 0.6366 0.6500; 0.3531 0.6299 0.8978; 0.3393 0.8905 0.1315; 0.4104 0.8909 0.3767; 0.3354 0.8913 0.6252; 0.4102 0.8833 0.8854; 0.6425 0.1254 0.1421; 0.6000 0.1200 0.3938; 0.6441 0.1158 0.6437; 0.6014 0.1142 0.8923; 0.5867 0.3655 0.1258; 0.6698 0.3593 0.3724; 0.5845 0.3575 0.6243; 0.6564 0.3625 0.8779; 0.6543 0.6268 0.1536; 0.6085 0.6177 0.4017; 0.6399 0.6146 0.6521; 0.6052 0.6190 0.9027; 0.5954 0.8737 0.1343; 0.6683 0.8655 0.3828; 0.5852 0.8630 0.6333; 0.6642 0.8600 0.8797; 0.8925 0.1297 0.1535; 0.8537 0.1045 0.4054; 0.8883 0.1423 0.6542; 0.8510 0.1254 0.9038; 0.8390 0.3871 0.1311; 0.9154 0.3846 0.3828; 0.8302 0.3978 0.6216; 0.9033 0.3818 0.8786; 0.9037 0.6250 0.1395; 0.8905 0.6372 0.6554; 0.8538 0.6294 0.8994; 0.8489 0.8776 0.1554; 0.8395 0.8969 0.6153; 0.9082 0.8831 0.8876", "N": "0.1386 0.1184 0.6497; 0.8680 0.6538 0.3952"}}, "run_times": ["tighter r²SCAN+rVV10 relaxations of the phases in our DFT code, 6 runs (95 atoms): 46 to 92 s each on 8 vCPUs (AMD EPYC 9755, Intel Xeon).", "one route's r²SCAN+rVV10 relaxations and elastic bands in our DFT code, with starts and steps from PET-MAD, 3 runs (95 atoms): 624 to 1,335 s each on 8 vCPUs (AMD EPYC 9755).", "a search for paths with PET-MAD, and its r²SCAN+rVV10 saddles in our DFT code, 2 runs (95 atoms): 1,133 to 1,304 s each on 16 vCPUs (AMD EPYC 9755, Intel Xeon 6975P-C).", "r²SCAN+rVV10 single points in our DFT code, with a search for lower electronic states and Bader charges (95 atoms): 1,565 s on 8 vCPUs (AMD EPYC 9755).", "the phases, bands and saddle relaxed again in r²SCAN, in our DFT code, with steps from PET-MAD (95 atoms): 1,618 s on 8 vCPUs (AMD EPYC 9755).", "tighter r²SCAN relaxations of the phases in our DFT code (95 atoms): 242 s on 8 vCPUs (AMD EPYC 9755).", "r²SCAN single points in our DFT code, with a search for lower electronic states (95 atoms): 840 s on 8 vCPUs (AMD EPYC 9755).", "the phases, bands and saddle relaxed again in PBEsol, in our DFT code, with steps from PET-MAD (95 atoms): 1,096 s on 8 vCPUs (AMD EPYC 9755).", "tighter PBEsol relaxations of the phases in our DFT code (95 atoms): 256 s on 8 vCPUs (AMD EPYC 9755).", "PBEsol single points in our DFT code, with a search for lower electronic states (95 atoms): 240 s on 8 vCPUs (AMD EPYC 9755).", "the phases, bands and saddle relaxed again in LDA, in our DFT code, with steps from PET-MAD (95 atoms): 1,510 s on 8 vCPUs (AMD EPYC 9755).", "tighter LDA relaxations of the phases in our DFT code (95 atoms): 215 s on 8 vCPUs (AMD EPYC 9755).", "LDA single points in our DFT code, with a search for lower electronic states (95 atoms): 209 s on 8 vCPUs (AMD EPYC 9755).", "HSE06 single points in our DFT code, with a search for lower electronic states (95 atoms): 58 s on one H100.", "r²SCAN+rVV10 single points in our DFT code, with a search for lower electronic states and Berry phases (95 atoms): 2,745 s on 8 vCPUs (AMD EPYC 9755).", "r²SCAN single points in our DFT code, with a search for lower electronic states and Berry phases (95 atoms): 2,051 s on 8 vCPUs (AMD EPYC 9755).", "PBEsol single points in our DFT code, with a search for lower electronic states and Berry phases (95 atoms): 594 s on 8 vCPUs (AMD EPYC 9755).", "LDA single points in our DFT code, with a search for lower electronic states and Berry phases (95 atoms): 521 s on 8 vCPUs (AMD EPYC 9755)."]}